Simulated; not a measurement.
{"formula": "Sr4Sn3O10", "space_group": "I4/mmm", "property": "barrier to an ion's migration", "of": {"ion": "O", "charge": -2, "mechanism": "vacancy", "path": "the easiest"}, "method": {"name": "a search for hops in the learned potential PET-MAD, which gave no path to be calculated in r²SCAN", "program": "UPET 0.3.1 and ASE 3.30", "known_error": "For doubly charged ions in crystals without moments we have compared only four barriers with measurements, which plain r²SCAN missed by 0.1 to 0.3 eV, three of them too low."}, "notes": ["Within one search, any second potential only recalculates the energies, with no atom moved, and its figures aren't given here.", "The values leave out spin–orbit coupling.", "The remaining notes are on the crystal's structure and ground state.", "The gap in r²SCAN is typically 20 to 30% too narrow, by our tests."], "values": {"barrier_eV": null}, "structure": {"cell": {"a": 4.063, "c": 28.78}, "sites": [["Sr", "4e", 0, 0, 0.2963], ["Sr", "4e", 0, 0, 0.4304], ["Sn", "2a", 0, 0, 0], ["Sn", "4e", 0, 0, 0.1416], ["O", "4c", 0, 0.5, 0], ["O", "4e", 0, 0, 0.0706], ["O", "4e", 0, 0, 0.2126], ["O", "8g", 0, 0.5, 0.14]], "relaxed_in": "r²SCAN", "starting_structure": "a calculated one from the Open Quantum Materials Database"}, "ground_state": {"method": "r²SCAN", "program": "dft", "energy_above_hull_meV_per_atom": 20, "magnetic_order": "none"}, "notes_on_the_results": {"notes": ["No barrier is given, since the perfect crystal is unstable in the learned potential PET-MAD: relaxed from small random shifts, its atoms end up to 0.4 Å from their sites, and its energy falls by 11 meV per atom, which is too far for the search to follow hops between those sites. That rests on structures that the potential relaxed and DFT didn't."]}, "run_times": {"this_property": ["The learned potential PET-MAD, relaxations and nudged elastic bands for a vacancy's hops, unfinished (67 atoms): 33 s on 16 vCPUs (Intel Xeon)."]}}